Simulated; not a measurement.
{"formula": "CaGaTaO5", "space_group": "C2/c", "property": "orbital make-up of the electronic states", "method": {"name": "r²SCAN, with Löwdin's projections of the states", "program": "our DFT code", "known_error": "In our tests on 61 crystals, our DFT code and VASP agreed within 0.05 eV on a centre and 1 point on a share nine times in ten, but another choice of orbitals often changes a share by 10 to 60% of itself, and typically moves a centre by 0.1 eV, or by 0.3 for an early metal's d and 0.7 for a metal's p."}, "notes": ["Our DFT code projects the states on free atoms' orbitals, made orthogonal by Löwdin's method, and our own script averages over energy, so counts and shares are approximate.", "A shell's centre is the mean energy of the middle 80% of its filled states, over all its element's atoms, and its marks are the means around their 10% and 90% points. Its count includes its share of the bonds, so a formally empty shell has one too.", "What a shell has below the lowest energy that is counted, as in the 2s bands of N, O and F, is left out, so its count can be short.", "Energies are from the valence-band top, and states are counted down to −12 eV, or −17 for Ga 4s. A shell may have gaps between its marks, so its centre is a mean and needn't be a level. Weight in a distant band can pull a mark far out, and the centre too.", "The shares of the highest filled and the lowest empty state are means over any states that are degenerate with them. Those within 0.3 eV can differ, since a flatter band nearby can outweigh that state.", "The rest of the states lies in shells that aren't named, such as most elements' outer s, or in no orbital, as between the atoms. Most metals' empty p shells aren't projected on, so their neighbours' counts and shares take in part of that weight.", "The empty d shell of Ca is projected on for the shares, and not for the counts.", "The d shell of Ca is wide enough to take in part of the neighbours' states, so its weight in the filled states can be too high.", "These states are calculated without spin–orbit coupling, which would split Ta 5d.", "The remaining notes are on the crystal's structure and ground state.", "In a wide-gap oxide of Ti, V, Nb, Ta, Mo or W, the gap in r²SCAN is typically 0 to 15% below the measured edge of absorption, by our tests."], "values": {"filled_shells": {"Ga 4s": {"electrons_per_atom": 0.4, "centre_eV": -5.44, "lower_mark_eV": -6.0, "upper_mark_eV": -3.2}, "Ga 4p": {"electrons_per_atom": 0.8, "centre_eV": -3.24, "lower_mark_eV": -4.3, "upper_mark_eV": -1.4}, "Ta 5d": {"electrons_per_atom": 2.3, "centre_eV": -3.51, "lower_mark_eV": -5.1, "upper_mark_eV": -1.8}, "O 2p": {"electrons_per_atom": 5.0, "centre_eV": -2.01, "lower_mark_eV": -4.4, "upper_mark_eV": -0.5}}, "shares_within_0.3_eV_of_the_valence_band_top_percent": {"O 2p": 96, "Ca 3d": 1, "Ta 5d": 1, "the rest": 2}, "shares_within_0.3_eV_of_the_conduction_band_bottom_percent": {"Ta 5d": 76, "O 2p": 12, "Ga 4s": 7, "Ga 4p": 1, "Ca 3d": 1, "the rest": 4}, "shares_of_the_highest_filled_state_percent": {"O 2p": 97, "Ca 3d": 1, "Ta 5d": 1, "the rest": 2}, "shares_of_the_lowest_empty_state_percent": {"Ta 5d": 75, "Ga 4s": 11, "O 2p": 9, "Ca 3d": 1, "the rest": 4}}, "structure": {"cell": {"a": 6.757, "b": 9.067, "c": 7.418, "beta": 114.16}, "sites": [["Ca", "4e", 0, 0.3301, 0.25], ["Ga", "4e", 0, 0.6839, 0.25], ["Ta", "4a", 0, 0, 0], ["O", "4e", 0, 0.0715, 0.25], ["O", "8f", 0.1056, 0.2021, 0.6054], ["O", "8f", 0.1934, 0.4467, 0.9189]], "relaxed_in": "r²SCAN", "starting_structure": "a calculated one from the Alexandria database"}, "ground_state": {"method": "r²SCAN", "program": "our DFT code", "energy_above_hull_meV_per_atom": 6, "magnetic_order": "none"}, "run_times": {"this_property": ["Our DFT code, r²SCAN single point with density of states, 2 runs (16 atoms, 100 k-points, 968-point k-mesh for the density of states): 24 to 28 s each on 16 vCPUs (AMD EPYC).", "Of these, the runs added for the analysis of the shells (methods run: r²SCAN) used 6.4 vCPU-minutes.", "Of these, the runs added for the analysis of the band edges (methods run: r²SCAN) used 7.5 vCPU-minutes.", "A calculation may also rest on runs that weren't added for it."]}}